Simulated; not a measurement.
{"formula": "CrCoRh4Ga2", "space_group": "P4/mmm", "property": "electric field gradients and quadrupole couplings", "method": {"name": "r²SCAN", "program": "dft", "known_error": "In our tests on 74 crystals, none a known magnet or with a U, 83 quadrupole couplings lay typically 10% from the measured ones, but small ones can be far off, and in four salts with nearly degenerate d orbitals Fe's Mössbauer splittings were mostly 1.6 to 3 times too large."}, "notes": ["The gradients are for atoms at rest. Vzz is the tensor's principal value of largest size. A coupling is the size of eQVzz/h, for the isotope's tabulated quadrupole moment Q (Stone, IAEA, INDC(NDS)-0833, 2021). A site's number counts its element's sites in the structure's order.", "The gradients are those of the magnetic state, whose order, uneven filling of the orbitals or slight distortion can give a site a gradient or an asymmetry that the structure's symmetry forbids. Where it makes a site's atoms differ, the largest is given. An NQR line leaves out the hyperfine field of that order, which would split it.", "The remaining notes are on the crystal's structure and ground state.", "r²SCAN puts the magnetic metals Cr, Fe and Co too low in energy beside many of their compounds, so one that has been made can seem unstable, most of all where that element is among its competing phases.", "r²SCAN can give a metal moments that are too large, or that the real one lacks, and can choose the wrong order."], "caution": "Some of these results are doubtful; see the notes after them.", "structure": {"cell": {"a": 4.212, "c": 5.997}, "sites": [["Cr", "1a", 0, 0, 0], ["Co", "1d", 0.5, 0.5, 0.5], ["Rh", "4i", 0, 0.5, 0.2492], ["Ga", "1b", 0, 0, 0.5], ["Ga", "1c", 0.5, 0.5, 0]], "relaxed_in": "r²SCAN", "starting_structure": "a calculated one from the Open Quantum Materials Database"}, "values": {"sites": {"Cr": {"Vzz_1e21_V_per_m2": 1.04, "asymmetry": 0.0, "isotope": "53Cr", "quadrupole_coupling_size_MHz": 3.77, "highest_NQR_line_MHz": 1.88}, "Co": {"Vzz_1e21_V_per_m2": -0.01}, "Rh": {"Vzz_1e21_V_per_m2": 2.8, "asymmetry": 0.76}, "Ga1": {"Vzz_1e21_V_per_m2": -0.58, "asymmetry": 0.0, "Vzz_axis": "along c", "isotope": "69Ga", "quadrupole_coupling_size_MHz": 2.41, "highest_NQR_line_MHz": 1.21}, "Ga2": {"Vzz_1e21_V_per_m2": 0.61, "asymmetry": 0.0, "Vzz_axis": "along c", "isotope": "69Ga", "quadrupole_coupling_size_MHz": 2.51, "highest_NQR_line_MHz": 1.25}}}, "ground_state": {"method": "r²SCAN", "program": "dft", "energy_above_hull_meV_per_atom": 10, "magnetic_order": "ferromagnetic"}, "notes_on_the_results": {"notes": ["By Löwdin's projections, Ga1's p orbital along the axis of Vzz holds 0.81 electrons, and the two across it 0.81 each on average; Ga2's p orbital along the axis of Vzz holds 0.81 electrons, and the two across it 0.81 each on average. These counts move charge from anions to cations, so they compare only between sites with like neighbours, and to about 0.03 electron. In our tests an imbalance of under 0.2 electron followed the gradient poorly.", "At Cr, Co and Rh, a coarser mesh of k-points may change the gradient by up to a quarter, or by 0.04 × 10²¹ V/m² where it is small.", "At Co the asymmetry comes out as 0.00, and 59Co's coupling and highest NQR line as 0.069 and 0.015 MHz. Only Vzz is given as a value, and it shows only that the gradient is near zero, since in a metal so small a one may be mostly the k-mesh's noise."]}, "run_times": {"this_property": ["r²SCAN single point with electric field gradients, 2 runs (8 atoms, spin-polarised): 37 s (1,694 k-points) and 74 s (3,600 k-points) on 16 vCPUs (AMD EPYC).", "r²SCAN single point (8 atoms, 864 k-points, spin-polarised): 1.7 min on 4 vCPUs (AMD EPYC).", "Together these used 36 vCPU-minutes."]}}